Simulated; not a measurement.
{"formula": "BaCrN3", "space_group": "P2_1/m", "property": "electric field gradients and quadrupole couplings", "method": {"name": "r²SCAN", "program": "dft", "known_error": "In our tests on 74 crystals, none a known magnet or with a U, 83 quadrupole couplings lay typically 10% from the measured ones, but small ones can be far off, and in four salts with nearly degenerate d orbitals Fe's Mössbauer splittings were mostly 1.6 to 3 times too large."}, "notes": ["The gradients are for atoms at rest. Vzz is the tensor's principal value of largest size. A coupling is the size of eQVzz/h, for the isotope's tabulated quadrupole moment Q (Stone, IAEA, INDC(NDS)-0833, 2021). A site's number counts its element's sites in the structure's order.", "The gradients are those of the magnetic state, whose order, uneven filling of the orbitals or slight distortion can give a site a gradient or an asymmetry that the structure's symmetry forbids. Where it makes a site's atoms differ, the largest is given. An NQR line leaves out the hyperfine field of that order, which would split it.", "The remaining notes are on the crystal's structure and ground state.", "r²SCAN can give a metal moments that are too large, or that the real one lacks, and can choose the wrong order."], "caution": "Some of these results are doubtful; see the notes after them.", "values": {"sites": {"Ba": {"Vzz_1e21_V_per_m2": 2.62, "asymmetry": 0.34, "isotope": "137Ba", "quadrupole_coupling_size_MHz": 14.9, "highest_NQR_line_MHz": 7.61}, "Cr": {"Vzz_1e21_V_per_m2": 0.82, "asymmetry": 0.38, "isotope": "53Cr", "quadrupole_coupling_size_MHz": 2.99, "highest_NQR_line_MHz": 1.53}, "N1": {"Vzz_1e21_V_per_m2": -2.75, "asymmetry": 0.2, "Vzz_axis": "towards a neighbouring Cr", "isotope": "14N", "quadrupole_coupling_size_MHz": 1.36, "highest_NQR_line_MHz": 1.09}, "N2": {"Vzz_1e21_V_per_m2": 2.06, "asymmetry": 0.04, "Vzz_axis": "towards a neighbouring N", "isotope": "14N", "quadrupole_coupling_size_MHz": 1.02, "highest_NQR_line_MHz": 0.773}, "N3": {"Vzz_1e21_V_per_m2": 3.87, "asymmetry": 0.56, "Vzz_axis": "towards a neighbouring N", "isotope": "14N", "quadrupole_coupling_size_MHz": 1.91, "highest_NQR_line_MHz": 1.7}}}, "structure": {"cell": {"a": 4.163, "b": 5.745, "c": 6.444, "beta": 103.3}, "sites": [["Ba", "2e", 0.3882, 0.25, 0.7278], ["Cr", "2e", 0.0819, 0.25, 0.1687], ["N", "2a", 0, 0, 0], ["N", "2e", 0.4941, 0.25, 0.3164], ["N", "2e", 0.8114, 0.25, 0.3687]], "relaxed_in": "r²SCAN", "starting_structure": "a calculated one from the Alexandria database"}, "ground_state": {"method": "r²SCAN", "program": "dft", "energy_above_hull_meV_per_atom": 50, "magnetic_order": "ferromagnetic"}, "notes_on_the_results": {"notes": ["By Löwdin's projections, N1's p orbital along the axis of Vzz holds 1.39 electrons, and the two across it 1.34 each on average; N2's p orbital along the axis of Vzz holds 1.18 electrons, and the two across it 1.35 each on average; N3's p orbital along the axis of Vzz holds 1.15 electrons, and the two across it 1.38 each on average. These counts move charge from anions to cations, so they compare only between sites with like neighbours, and to about 0.03 electron. In our tests such counts followed large changes of a gradient, but not always those of about 10%.", "At Ba and Cr, a coarser mesh of k-points may change the gradient by up to a quarter, or by 0.04 × 10²¹ V/m² where it is small.", "The remaining notes are on the crystal's structure and ground state.", "The ground state's bands, in r²SCAN, touch or overlap only slightly, and that functional can close a real gap."]}, "run_times": {"this_property": ["r²SCAN single point with electric field gradients, 2 runs (10 atoms, spin-polarised): 67 s (1,200 k-points) and 2.4 min (2,688 k-points) on 16 vCPUs (AMD EPYC).", "r²SCAN single point (10 atoms, 576 k-points, spin-polarised): 49 s on 16 vCPUs (AMD EPYC).", "Together these used 69 vCPU-minutes."]}}